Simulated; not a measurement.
{"formula": "SrScAu", "space_group": "P4/nmm", "property": "magnetic moments under pressure", "method": {"name": "r²SCAN, from cells of slightly less and more volume with the shape and atoms relaxed, at 0 K", "program": "dft", "known_error": "In our tests of r²SCAN on three strongly magnetic metals, the net moment's fall with pressure was within 12% of the measured one in two of them, but three times too small in YFe₂, and in 29 crystals whose d ln m/d ln V was 1 or more, another meta-GGA found no magnetic order in half, and typically differed by a factor of two in the rest."}, "notes": ["The values leave out spin–orbit coupling."], "caution": "The crystal's structure or ground state is in some doubt; see the notes after the results.", "structure": {"origin_choice": 2, "cell": {"a": 4.734, "c": 7.656}, "sites": [["Sr", "2c", 0.25, 0.25, 0.3637], ["Sc", "2a", 0.75, 0.25, 0], ["Au", "2c", 0.25, 0.25, 0.8053]], "relaxed_in": "r²SCAN", "starting_structure": "a calculated one from the Alexandria database"}, "values": {"log_moment_slope_with_log_volume": -1.03, "hydrostatic_bulk_modulus_GPa": 44.1}, "ground_state": {"method": "r²SCAN", "program": "dft", "energy_above_hull_meV_per_atom": 67, "magnetic_order": "ferromagnetic", "kind_of_order_is_decided_in_this_method": false}, "notes_on_the_results": {"notes": ["With 2% less and more volume (steps of 0.02 in ln V), and the shape and atoms relaxed, in the same magnetic order, the pressure changes by +0.92 and −0.84 GPa, which is a bulk modulus of 44.1 GPa. Each 1% of volume changes a by 0.31% and c by 0.39%.", "The integral of the spin density's size, which is 0.21 μB per atom, changes by +2.02% when squeezed and by −2.08% when stretched, so d ln m/d ln V is −1.03. The net moment changes by +0.013 and −0.013 μB per formula unit.", "The remaining notes are on the crystal's structure and ground state.", "The magnetic order is undecided, since the lowest states are too close to rank with confidence. DFT often gives a metal weak moments that the real one lacks, so this one's may not be real.", "Spin–orbit coupling takes the ground state's largest spin moment from 0.17 to 0.11 μB."]}, "run_times": {"this_property": ["r²SCAN relaxation in a fixed cell, 7 runs (6 atoms, 512 k-points, spin-polarised): from 8 s (1 step) to 21 s (3 steps) on 16 vCPUs, summing to 1.7 min."]}}